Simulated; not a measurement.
{"film": "amorphous InGaZnO₄ of low density (4.75 g/cm³)", "defect": "an oxygen vacancy", "method": "Plane-wave PAW DFT in VASP 6.6.1, with the potentials In_d, Ga_d_GW, Zn, O and H, at 450 eV, in a periodic amorphous cell of about 72 metal atoms, made self-consistent at the one k-point (¼, ¼, ¼). Each run begins with a rough one in PBEsol, which in a charged cell gives a BRMIX warning, as it starts from neutral atoms. Every run is a single point at a structure that r²SCAN relaxed in our DFT code, in a cell that a learned potential had quenched. A defect's structure is a minimum from a search about one site. It needn't be the lowest there, nor its charge the stable one. The cell has one defect for about 100 O, and a uniform background cancels any charge. Its O are matched to the perfect film's by the least movement, which also names any vacant site, and a distance from the defect is from the nearest of that site and its H. r²SCAN and LAK are meta-GGAs, and HSE06 is a screened hybrid. A hyperfine coupling, as ESR or ENDOR sees it, is between the cell's one unpaired electron and a nucleus, with the atoms at rest, scalar relativity and no spin–orbit coupling. It has an isotropic (Fermi contact) part and a dipolar one, and its principal values include both. The core's polarisation is included for O, and left out for the metals. The nuclear g-factors are 5.586 for ¹H, −0.758 for ¹⁷O, 1.231 for ¹¹⁵In, 1.344 for ⁶⁹Ga and 0.350 for ⁶⁷Zn, from PySCF's table. An atom's spin is that within its own sphere, so the atoms' spins add up to less than one, and H's small sphere holds only about 37% of a neutral H atom's. The spread is the share of the atoms over which the spin lies, by the participation ratio of their spins' sizes. The pattern's standard deviation is that in field of all the ESR lines together, resolved splittings included, from the couplings of all the cell's In, Ga and H, taken as those isotopes, over all directions, at a g of 2 and in a much greater field. It isn't one line's width, and where one nucleus gives most of it, ESR may see separate lines. In, Ga and Zn count as bonded to O within 2.65, 2.35 and 2.5 Å, and to H within 2.45, 2.2 and 2.25, and H to O within 1.3.", "film's_making": "The film is modelled by 8 cubic, periodic and stoichiometric cells of 168 atoms, with no surface and no hydrogen of their own. A learned potential cooled each from a melt, at 10 K/ps from 1,900 to 700 K, in a swollen box that it then released, which left it less dense, with wider voids. r²SCAN relaxed the cells to zero pressure, though a cube keeps a shear stress of about 1 GPa, and aged them: it put a vacancy (neutral, and +2) or a proton at each O, or a hydride beside each metal atom, relaxed, undid that and relaxed again, and kept any form that was over 0.04 eV lower with no O–O or metal–metal bond. A wider search can still find lower ones. A sputtered or ALD film isn't made so, and its structure may differ.", "known_errors": "Such a form is almost never the stable one, and many sites have none. Of about 2,100, 99% lay over the mean of the two neighbouring charges in HSE06, and a neutral H atom by 1.7 to 3.2 eV. In eight small radicals in r²SCAN, each element's largest principal values were on average within 3% of those of PySCF with all electrons. In another, whose spin lies in a p orbital of O, r²SCAN's isotropic part there was 50% too large, and HSE06's 4%. At a Zn with spin in its d shell, the core's term that is left out can exceed the isotropic coupling. In six defects' cells in r²SCAN, four k-points moved the largest isotropic coupling by at most 3%, though in three the gap closed, so a larger cell, which wasn't tried, might not hold the electron so. LAK's and HSE06's values are at r²SCAN's structure, and would differ at their own. No second code has repeated a film.", "lab_check": "Against the largest principal values at ten nuclei, of interstitial Zn in ZnSe, H in CaF₂, muonium in MgO and the radicals ZnH, GaO and InO, HSE06's median miss was 5%, with eight within 30%, which passes our bars of 15% and three quarters. r²SCAN's was 5%, and LAK's 6%. But the only Ga and In among them, in GaO and InO, were 46 and 68% too small in HSE06, 30 and 44% in r²SCAN, and 10 and 12% in LAK. We found no measured coupling of a vacancy, or in a film.", "series": "Hyperfine couplings: oxygen vacancies in amorphous InGaZnO₄ of low density (4.75 g/cm³)", "cell": {"name": "cell 3, site 119", "atoms_with_no_defect": "In24 Ga24 Zn24 O96", "side_Å": 13.65, "film's_density_g/cm³": 4.75}, "charge": "+1", "metals_about_the_vacant_site_in_the_perfect_film": "InZn3", "atoms_within_4_Å_of_the_defect_or_described_below,_by_their_numbers_in_this_cell,_xyz_in_Å": "the vacant site: 0.00 0.00 0.00; In 8: 0.63 -1.89 -0.50; Zn 69: -0.07 1.50 -1.53; Zn 55: -1.46 1.48 1.21; O 90: 1.72 1.14 -1.47; O 163: -0.11 1.23 2.44; O 118: 0.91 -1.88 1.82; O 85: -1.38 2.48 -0.60; O 144: -1.55 -2.45 0.44; Zn 70: 1.30 -0.14 2.74; Zn 59: 3.06 0.41 -0.18; O 78: 2.73 -1.52 -0.82; O 75: -3.13 0.78 0.64; Zn 63: -0.97 -2.37 2.28; O 129: 0.84 -1.56 -2.95; O 138: 2.96 0.42 1.70; O 76: -0.75 0.99 -3.25; Zn 54: -0.84 -0.84 -3.48; In 17: 2.51 -0.30 -2.92; In 15: -3.67 -2.52 0.63; In 22: 1.99 -3.40 2.91", "about_this_form": ["In r²SCAN this form's highest filled level lies over the conduction edge or within 0.6 eV of it, so in a larger cell the band may take its electrons."], "electrons": "one more than O²⁻, OH⁻, H⁻ and H₂ need", "spin's_spread": {"r²SCAN": 0.048, "LAK": 0.046, "HSE06": 0.034}, "atom_with_the_most_spin_in_its_sphere": {"r²SCAN": "In 8", "LAK": "In 8", "HSE06": "In 8"}, "nuclei,_which_are_any_H_and_the_atoms_with_the_most_spin_or_contact_density": [{"nucleus": "¹¹⁵In of atom 8", "neighbours": "O at 2.16, 2.20, 2.34, 2.44 and 2.47 Å; nearest metal Ga at 3.06 Å", "from_the_defect_Å": 2.06, "in_the_perfect_film": "O at 2.06, 2.16, 2.16, 2.31, 2.34 and 2.36 Å; nearest metal Zn at 3.03 Å", "moved_from_there_Å": 0.23, "spin_in_s,_p_and_d": {"r²SCAN": "0.153 0.048 0.003", "LAK": "0.164 0.053 0.001", "HSE06": "0.190 0.049 0.005"}, "isotropic_coupling_MHz": {"r²SCAN": 4854, "LAK": 4876, "HSE06": 5522}, "principal_values_MHz": {"r²SCAN": [4803, 4805, 4953], "LAK": [4819, 4821, 4989], "HSE06": [5465, 5467, 5635]}}, {"nucleus": "¹⁷O of atom 129", "neighbours_(and_how_many_O_each_metal_has)": "Zn at 1.90 Å (3 O), In at 2.09 Å (6 O), Zn at 2.10 Å (4 O), In at 2.47 Å (5 O)", "from_the_defect_Å": 3.44, "in_the_perfect_film": "Zn at 1.97 Å (4 O), Zn at 2.01 Å (4 O), In at 2.12 Å (5 O), In at 2.34 Å (6 O)", "moved_from_there_Å": 0.45, "spin_in_s,_p_and_d": {"r²SCAN": "0.006 0.038 0.000", "LAK": "0.006 0.040 0.000", "HSE06": "0.007 0.040 0.000"}, "isotropic_coupling_MHz": {"r²SCAN": -57.0, "LAK": -58.8, "HSE06": -62.7}, "principal_values_MHz": {"r²SCAN": [-49.3, -49.5, -72.2], "LAK": [-51.2, -51.5, -73.6], "HSE06": [-54.2, -54.3, -79.7]}}, {"nucleus": "¹⁷O of atom 144", "neighbours_(and_how_many_O_each_metal_has)": "Zn at 1.94 Å (4 O), Ga at 1.95 Å (4 O), In at 2.13 Å (5 O), In at 2.44 Å (5 O)", "from_the_defect_Å": 2.93, "in_the_perfect_film": "Zn at 1.92 Å (4 O), Ga at 1.94 Å (4 O), In at 2.15 Å (5 O), In at 2.36 Å (6 O)", "moved_from_there_Å": 0.11, "spin_in_s,_p_and_d": {"r²SCAN": "0.008 0.028 0.000", "LAK": "0.008 0.034 0.000", "HSE06": "0.009 0.027 0.000"}, "isotropic_coupling_MHz": {"r²SCAN": -75.8, "LAK": -78.4, "HSE06": -82.8}, "principal_values_MHz": {"r²SCAN": [-70.0, -70.4, -87.1], "LAK": [-72.2, -72.3, -90.7], "HSE06": [-76.7, -77.2, -94.6]}}, {"nucleus": "⁶⁷Zn of atom 69", "neighbours": "O at 1.82, 1.88 and 1.91 Å; nearest metal Zn at 3.08 Å", "from_the_defect_Å": 2.15, "in_the_perfect_film": "O at 1.90, 1.93, 1.96 and 2.00 Å; nearest metal Zn at 2.89 Å", "moved_from_there_Å": 0.35, "spin_in_s,_p_and_d": {"r²SCAN": "0.002 0.004 0.008", "LAK": "0.000 0.003 0.010", "HSE06": "0.002 0.004 0.007"}, "isotropic_coupling_MHz": {"r²SCAN": 7.4, "LAK": 1.3, "HSE06": 7.7}, "principal_values_MHz": {"r²SCAN": [4.8, 7.0, 10.5], "LAK": [0.8, -1.7, 4.8], "HSE06": [5.2, 7.1, 10.9]}}, {"nucleus": "¹¹⁵In of atom 15", "neighbours": "O at 2.04, 2.06, 2.13, 2.18 and 2.31 Å; nearest metal Ga at 2.92 Å", "from_the_defect_Å": 4.5, "in_the_perfect_film": "O at 2.04, 2.06, 2.15, 2.18 and 2.27 Å; nearest metal Ga at 2.94 Å", "moved_from_there_Å": 0.14, "spin_in_s,_p_and_d": {"r²SCAN": "0.008 0.003 0.000", "LAK": "0.008 0.003 0.000", "HSE06": "0.009 0.003 0.000"}, "isotropic_coupling_MHz": {"r²SCAN": 262, "LAK": 217, "HSE06": 246}, "principal_values_MHz": {"r²SCAN": [258, 258, 269], "LAK": [214, 214, 224], "HSE06": [241, 242, 254]}}, {"nucleus": "¹¹⁵In of atom 22", "neighbours": "O at 2.02, 2.04, 2.16, 2.21 and 2.41 Å; nearest metal Ga at 3.11 Å", "from_the_defect_Å": 4.9, "in_the_perfect_film": "O at 2.02, 2.04, 2.13, 2.24 and 2.38 Å; nearest metal Ga at 3.15 Å", "moved_from_there_Å": 0.14, "spin_in_s,_p_and_d": {"r²SCAN": "0.004 0.003 0.001", "LAK": "0.004 0.003 0.001", "HSE06": "0.004 0.003 0.001"}, "isotropic_coupling_MHz": {"r²SCAN": 128, "LAK": 109, "HSE06": 116}, "principal_values_MHz": {"r²SCAN": [124, 125, 135], "LAK": [105, 105, 116], "HSE06": [112, 112, 123]}}, {"nucleus": "¹¹⁵In of atom 17", "neighbours": "O at 2.09, 2.13, 2.20, 2.25, 2.30 and 2.44 Å; nearest metal Zn at 2.88 Å", "from_the_defect_Å": 3.87, "in_the_perfect_film": "O at 2.11, 2.12, 2.14, 2.16 and 2.20 Å; nearest metal Zn at 2.97 Å", "moved_from_there_Å": 0.63, "spin_in_s,_p_and_d": {"r²SCAN": "0.005 -0.001 0.000", "LAK": "0.004 -0.001 0.000", "HSE06": "0.005 -0.001 0.000"}, "isotropic_coupling_MHz": {"r²SCAN": 150, "LAK": 117, "HSE06": 137}, "principal_values_MHz": {"r²SCAN": [149, 150, 151], "LAK": [116, 117, 118], "HSE06": [136, 137, 138]}}], "ESR_pattern's_standard_deviation_mT": {"whole": {"r²SCAN": 499.6, "LAK": 501.4, "HSE06": 567.7}, "without_the_nucleus_that_adds_most": {"r²SCAN": 39.2, "LAK": 31.9, "HSE06": 34.1}}, "run_times": ["r²SCAN single point with spin, and hyperfine couplings, in VASP (167 atoms): 2,689 s on 16 vCPUs (AMD EPYC).", "LAK single point with spin, and hyperfine couplings, in VASP (167 atoms): 2,787 s on 16 vCPUs (AMD EPYC).", "HSE06 single point with spin, and hyperfine couplings, in VASP (167 atoms): 4,656 s on 32 vCPUs (AMD EPYC)."]}